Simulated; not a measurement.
{"formula": "SrPtIO6", "space_group": "P312", "property": "refractive index and optical absorption", "method": {"name": "r²SCAN by independent particles, moved to HSE06's gap, without excitons, local fields, phonons or spin–orbit coupling", "program": "dft", "known_error": "We have no test on magnets, and in our tests on 54 other crystals with direct gaps over 1.2 eV, it missed the refractive index measured below the gap by 3% on average."}, "notes": ["Spin–orbit coupling, which is left out, may change the gap and this spectrum.", "The onsets share the error of HSE06's gap. We have no test on such magnets, and in our tests on 44 magnetic insulators of 3d metals HSE06 missed the measured gap by 0.7 eV on average.", "The remaining notes are on the crystal's structure and ground state.", "The ground state's two gaps alone don't show whether spin–orbit coupling has inverted the bands.", "With spin–orbit coupling a gap in r²SCAN is usually too narrow, unless the bands are inverted, so it needn't be nearer the real one than the gap without.", "r²SCAN can choose the wrong magnetic order, or give one to a crystal that really has none."], "caution": "Some of these results are doubtful; see the notes after them.", "structure": {"cell": {"a": 5.327, "c": 5.399}, "sites": [["Sr", "1a", 0, 0, 0], ["Pt", "1d", "1/3", "2/3", 0.5], ["I", "1f", "2/3", "1/3", 0.5], ["O", "6l", 0.0027, 0.3689, 0.704]], "relaxed_in": "r²SCAN", "starting_structure": "a calculated one from the Alexandria database"}, "values": {"refractive_index_at_long_wavelengths": 2.35, "electronic_permittivity": 5.52, "refractive_index_at_589_nm": 2.15, "refractive_index_at_589_nm_by_polarisation": {"across c": 2.29, "along c": 1.86}, "birefringence_at_long_wavelengths": 0.199, "birefringence_at_589_nm": 0.431, "abbe_number": null, "onset_of_direct_absorption_at_1_per_μm_eV": 1.38, "onset_above_band_gap_eV": 0.05, "onset_of_direct_absorption_at_10_per_μm_eV": 1.39, "direct_absorption_at_589_nm_per_μm": 11, "efficiency_of_an_ideal_solar_cell_0.5_μm_thick_by_direct_absorption_percent": 20.3}, "ground_state": {"method": "r²SCAN", "program": "dft", "energy_above_hull_meV_per_atom": 106, "magnetic_order": "antiferromagnetic"}, "notes_on_the_results": {"notes": ["Every transition is moved up by 0.78 eV, which makes the least direct gap 1.38 eV, as in HSE06. The band gap in HSE06 is 1.33 eV, and without phonons nothing is absorbed between the two.", "The transition across r²SCAN's least direct gap is forbidden or nearly so: its Kane energy 2|p|²/m is under 0.01 eV. No transition at that point up to 3.0 eV higher has a mean Kane energy of 1 eV. But absorption is strong just above that gap, so the transition across the least direct gap doesn't describe the edge.", "Up to 8 eV, the mean ε₂, smoothed by 0.1 eV, has 8 peaks, of which the lowest in energy and the most prominent are 3.0 at 1.4 eV, 3.3 at 2.9 eV, 5.3 at 5.1 eV and 6.8 at 6.8 eV.", "Light of 589 nm lies above the direct gap, so the index there is the real part of a complex one, which we haven't tested and which can change fast with the wavelength. The mean index rises by 0.0544 from 656 to 486 nm, for an Abbe number of 20.7, which doesn't count, since the crystal absorbs at or near those wavelengths.", "The mean indices, the absorption, its onsets and the efficiency are from n and k averaged over the three principal polarisations, whose permittivities are the eigenvalues of the complex tensor. The electronic permittivity is the mean of those eigenvalues in the static limit, and so needn't be the mean index squared. At 589 nm the three polarisations have indices of 1.86, 2.29 and 2.29, and coefficients 4πk/λ of 7.6, 12 and 12 per μm. Where the polarisations differ much, a real film or powder can be far from their mean, depending on its grains' size and orientation.", "Sunlight (AM1.5G) offers 35.2 mA/cm² above the band gap of 1.33 eV, of which a film 500 nm thick on a mirror, with no reflection at its front, absorbs 21.6. With only the radiative loss of a perfect absorber with that gap, a film's efficiency would be 20.3%. That is as uncertain as the absorption near the edge.", "The shift exceeds the gap that it corrects, so the strength of the absorption near the edge is uncertain. Where that absorption is strong, the index is uncertain too, even at long wavelengths. In a magnet one shift for all transitions is crude, and those within an ion's own shell, which colour many such crystals, are missing. If p, d or f levels of Pt and I form a band edge, spin–orbit coupling mixes them, which can brighten a weak or forbidden transition, though not one that parity forbids.", "The remaining notes are on the crystal's structure and ground state.", "Each spin is spread over several atoms or lies between them. The spin density's absolute value adds up to 1.09 μB per formula unit, and the moments within atomic spheres, without their signs, to 0.89. The state that counts as parallel spins has a net moment of 1.00 μB per formula unit.", "Where a spin is spread over several atoms, as here, the gap in r²SCAN was typically about half of HSE06's in our tests."]}, "run_times": {"this_property": ["HSE06 single point with band energies (18 atoms, 32 k-points, bands at 2 k-points, spin-polarised): 1.9 min on 16 vCPUs (Intel Xeon).", "r²SCAN single point with independent-particle optics, 2 runs (18 atoms, 500 k-points, spin-polarised): 2.5 min (1 k-point for the optics, 44 empty bands) and 99 min (77 empty bands, k·p interpolation between the k-points) on 4 vCPUs (Intel Xeon).", "Together these used 7.3 vCPU-hours."]}}